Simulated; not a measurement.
{"formula": "Na2S", "space_group": "Fm-3m", "property": "Seebeck coefficient against doping and temperature", "of": {"carriers": "holes"}, "method": {"name": "Boltzmann equation at a constant relaxation time, on HSE06's bands with spin–orbit coupling, as our own script fitted them to its levels and r²SCAN's", "program": "The DFT code and BoltzTraP2 26.3.1", "known_error": "In our only tests with gaps over 1 eV in r²SCAN, on three oxides and TiCoSb, whose gaps reach 2.2 eV, it fell short of all 14 measured coefficients, typically by a third."}, "notes": ["BoltzTraP2 interpolated the bands from 87 k-points that symmetry leaves distinct, and misses further points near the edges by about 1 meV.", "Each mass is that of one parabolic band with as many holes and the same conductivity or Seebeck coefficient.", "While one sign of carrier conducts, the coefficient depends on how the relaxation time changes with energy, and not on its length. The second set of values has scattering in proportion to the density of states, which in doped crystals missed measurements by more, nearly always falling short, and sometimes had the wrong sign.", "Doping only moves the Fermi level in the static crystal's bands, which is crude at 10²¹ per cm³. Phonon drag and polarons are left out, and whether the crystal can be so doped or so heated isn't calculated.", "The remaining notes are on the crystal's structure and ground state.", "The gap in r²SCAN is typically 20 to 30% too narrow, by our tests."], "caution": "Some of these results are doubtful; see the notes after them.", "values": {"net_doping_per_cm3": [1e+18, 1e+19, 1e+20, 1e+21], "seebeck_coefficient_microvolt_per_K": {"300 K": [765, 567, 371, 191], "600 K": [864, 666, 468, 274], "900 K": [906, 708, 510, 312]}, "seebeck_coefficient_with_scattering_by_density_of_states_microvolt_per_K": {"300 K": [685, 487, 294, 130], "600 K": [802, 604, 407, 220], "900 K": [867, 669, 471, 278]}, "conductivity_over_relaxation_time_1e18_per_ohm_m_s": {"300 K": [0.0086, 0.086, 0.85, 8.5], "600 K": [0.0084, 0.084, 0.84, 8.4], "900 K": [0.008, 0.08, 0.8, 8.0]}, "fermi_level_below_the_valence_band_top_eV": {"300 K": [-0.16, -0.1, -0.04, 0.04], "600 K": [-0.38, -0.26, -0.14, -0.01], "900 K": [-0.62, -0.44, -0.26, -0.08]}, "conductivity_mass_in_electron_masses": {"300 K": [3.3, 3.3, 3.3, 3.3], "600 K": [3.3, 3.3, 3.3, 3.4], "900 K": [3.5, 3.5, 3.5, 3.5]}, "seebeck_mass_in_electron_masses": {"300 K": [8.2, 8.2, 8.3, 8.9], "600 K": [8.8, 8.8, 8.8, 8.9], "900 K": [8.1, 8.2, 8.1, 8.1]}, "highest_power_factor_over_relaxation_time_1e10_W_per_m_K2_s": {"300 K": 31, "600 K": 63, "900 K": 78}, "doping_at_that_power_factor_per_cm3": {"300 K": 1e+21, "600 K": 1e+21, "900 K": 1e+21}, "seebeck_coefficient_at_that_power_factor_microvolt_per_K": {"300 K": 191, "600 K": 274, "900 K": 312}, "gap_of_these_bands_eV": 3.5}, "structure": {"cell": {"a": 6.509}, "sites": [["Na", "8c", 0.25, 0.25, 0.25], ["S", "4a", 0, 0, 0]], "relaxed_in": "r²SCAN", "starting_structure": "a measured one from the Crystallography Open Database"}, "ground_state": {"method": "r²SCAN", "program": "dft", "energy_above_hull_meV_per_atom": 0, "magnetic_order": "none"}, "notes_on_the_results": {"notes": ["The bands are r²SCAN's, corrected by a fit to HSE06's own levels at 56 k-points. Near the edges the fit misses a point that is left out of it by about 1 meV, on average.", "The bands have a gap of 3.50 eV, against a gap of 3.07 eV in r²SCAN with spin–orbit coupling.", "Within 0.3 eV of their top, the valence bands have maxima at Γ (one valley, shared by 2 bands) and at Γ (one valley, 0.08 eV lower).", "The highest power factor is sought among the dopings of 10¹⁷ to 10²¹ per cm³ that give the coefficient the carriers' own sign, and leave the Fermi level within 0.5 eV of the gap. At 300, 600 and 900 K it is still rising at one of those limits.", "The remaining notes are on the crystal's structure and ground state.", "Learned potentials relaxed some other structures of this formula and put them higher, and DFT didn't calculate them, so one may still be lower."]}, "run_times": {"this_property": ["r²SCAN+SOC single point with band energies, 4 runs (3 atoms, 5×5×5 k-mesh): from 5 s (bands at 8 k-points) to 7 s (bands at 72 k-points) on 4 vCPUs, summing to 24 s.", "Gaussian-process model of a hybrid's correction to the bands, 3 runs: 1 s each on 4 vCPUs (AMD EPYC), summing to 3 s.", "HSE06+SOC single point with band energies, 2 runs (3 atoms, 4×4×4 k-mesh, light settings): 13 s (bands at 20 k-points) and 15 s (bands at 28 k-points) on 16 vCPUs (AMD EPYC).", "BoltzTraP2, band interpolation and Boltzmann transport (3 atoms, 4 bands, 87 irreducible k-points): 6 s on 4 vCPUs (AMD EPYC).", "BoltzTraP2, band interpolation and search for valleys (3 atoms, 4 bands, 87 irreducible k-points): 3 s on 4 vCPUs (AMD EPYC).", "Together these used 9.9 vCPU-minutes."]}}